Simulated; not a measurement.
{"formula": "Mo(S2O5)(SO4)", "space_group": "Cc", "property": "magnetic ordering temperature, exchange couplings and magnons", "method": {"name": "r²SCAN+U (U = 2.7 eV on Mo) fit to collinear orders' energies, with a classical Monte Carlo", "program": "The DFT code and UppASD 6.0.2", "known_error": "On oxides and fluorides with a U it was mostly too low, and came within a quarter of the measured ordering temperature for 7 of 9 in our first test but only 1 of 11 in a second, where it gave 0.1 to 2 times the measured one, and it was far too high for a ferromagnetic iodide."}, "notes": ["These values belong to the calculated collinear order, which may well not be the real one, and another order would have others.", "The couplings are from the energies of collinear orders, with the relaxed crystal held. 16 runs were made, in cells of up to 52 atoms. The k-meshes have 18 to 27 points.", "The model leaves out anisotropy, which can hold a collinear order against a small gain.", "The Curie–Weiss temperature is much rougher than an ordering temperature, and can have the wrong sign where couplings compete.", "A coupling's neighbours are the number of such pairs that an atom of its first site has, on average.", "With the same couplings, quantum spins S would have mean-field and Curie–Weiss temperatures (S + 1)/S times as large as these classical ones.", "With a U the couplings and magnons may still be too strong. Classical spins order too low, which can hide that in the temperature.", "The remaining notes are on the crystal's structure and ground state.", "The gap in r²SCAN+U may be too narrow, but a U on Mo or W can also open a gap in a crystal that is really a metal.", "r²SCAN+U can choose the wrong magnetic order, or give one to a crystal that really has none."], "caution": "Some of these results are doubtful; see the notes after them.", "structure": {"cell": {"a": 13.615, "b": 7.987, "c": 9.104, "beta": 128.38}, "sites": [["Mo", "4a", 0, 0.2499, 0], ["S", "4a", 0.0911, 0.0418, 0.7987], ["S", "4a", 0.251, 0.4873, 0.2447], ["S", "4a", 0.3604, 0.0115, 0.6257], ["O", "4a", 0.073, 0.0483, 0.947], ["O", "4a", 0.0791, 0.147, 0.2545], ["O", "4a", 0.1561, 0.3621, 0.0876], ["O", "4a", 0.192, 0.4173, 0.8024], ["O", "4a", 0.2385, 0.0732, 0.912], ["O", "4a", 0.3149, 0.4282, 0.6879], ["O", "4a", 0.3405, 0.3583, 0.4021], ["O", "4a", 0.4102, 0.1504, 0.2345], ["O", "4a", 0.4437, 0.0463, 0.5745]], "relaxed_in": "r²SCAN+U (U = 2.7 eV on Mo)", "starting_structure": "a calculated one from the Alexandria database"}, "values": {"neel_temperature_K": null, "mean_field_temperature_K": null, "curie_weiss_temperature_K": -2.0, "model_keeps_the_order": false, "magnon_bandwidth_meV": null, "mean_spins_with_what_they_induce_μB": {"Mo": 2.0}, "chief_couplings": [{"pair": "Mo–Mo", "distance_Å": 5.35, "neighbours": 2, "spins": "opposed", "J_meV": -0.29}, {"pair": "Mo–Mo", "distance_Å": 6.06, "neighbours": 2, "spins": "opposed", "J_meV": 0.2}, {"pair": "Mo–Mo", "distance_Å": 6.06, "neighbours": 2, "spins": "opposed", "J_meV": -0.18}, {"pair": "Mo–Mo", "distance_Å": 7.89, "neighbours": 2, "spins": "parallel", "J_meV": -0.03}, {"pair": "Mo–Mo", "distance_Å": 7.89, "neighbours": 2, "spins": "parallel", "J_meV": 0.01}, {"pair": "Mo–Mo", "distance_Å": 8.26, "neighbours": 2, "spins": "parallel", "J_meV": 0.03}]}, "ground_state": {"method": "r²SCAN+U", "program": "dft", "energy_above_hull_meV_per_atom": 66, "magnetic_order": "antiferromagnetic"}, "notes_on_the_results": {"notes": ["They are fitted to E = −Σ J e·e over pairs of unit vectors, so a positive J favours parallel spins. There are 7 couplings, out to 8.3 Å, which take in those of longer bonds. Of the couplings, 1 is too small to tell from none, and taken as none. The fit has no separate term for one bond within that reach, at 8.26 Å, so its coupling is either missing or taken in by others. The fit misses the energies by 0.00 meV per spin, where those energies span 0.76 meV per spin. One of the orders lies 0.10 meV per spin below the calculated order.", "All of one atom's couplings add up to: Mo +0.56 meV. In such a sum each counts as positive where it favours this order. In the model, parallel spins lie 0.54 meV per spin above this order, with the structure held.", "Cooled in UppASD, the model ends in a spiral or canted state, 0.20 meV per spin below this order. That gain is 41.3% of the cooled state's energy. In that state the Mo–Mo pairs at 5.35 Å that are opposed in this order have a mean cosine of −0.61, and the Mo–Mo pairs at 6.06 Å that are opposed in this order have a mean cosine of 0.00.", "In a classical Monte Carlo (UppASD) the cooled state orders at 2.0 K, against 3.7 K in mean field. Since that state isn't the collinear order that was calculated, neither of its temperatures is given as a value."]}, "run_times": {"this_property": ["r²SCAN+U single point, 16 runs (spin-polarised): from 13 s (26 atoms, 3×3×3 k-mesh) to 49 s (52 atoms, 18 k-points) on 16 vCPUs (AMD EPYC), summing to 8.8 min.", "UppASD, classical Heisenberg Monte Carlo temperature scan with the model's ground state (2 spins and 12 couplings per cell, supercells of some thousands of spins): 19 s on 16 vCPUs (Intel Xeon).", "Together these used 2.4 vCPU-hours."]}}